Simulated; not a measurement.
{"film": "amorphous Ga₂O₃", "defect": "one F in place of an O", "series": "F atoms in place of O in amorphous Ga₂O₃, from site to site", "method": "Plane-wave PAW DFT in our DFT code, at the one k-point (¼, ¼, ¼) and at the film's own fixed lattice. r²SCAN found the structures, with the middle of a smooth cutoff at 330 eV in the searches and then at 540 eV. HSE06, DD-PBE0 and HISS are single points at those structures, at 510 eV. DD-PBE0 has 1/ε∞ = 0.307 of exact exchange, by the film's calculated ε∞, and HISS is a double range-separated hybrid. An even number of electrons was relaxed without spin, and then tested for a lower magnetic state in r²SCAN, but not in the hybrids. \"HSE06, relaxed\" is no single point, but has each structure converged again in HSE06. At each charge DFT relaxed starting structures about the site. Where a first round of those gave a form of the wanted sort, with an even number of electrons, a learned potential proposed more. The lowest form of that sort was taken, which needn't be the lowest in the cell. Where hops were searched, it then settled, step by step, into any lower minimum that it reaches with its charge kept, either over less than 0.2 eV or, if that minimum is no hop away, by a way no higher than its lowest hop. The film wasn't annealed about it. At +1 it's the ion F⁻ at the chosen O's site, or within 2.5 Å of it. At −1, r²SCAN searched for a form that traps two further electrons on metals, of which one lies within 4.2 Å of that site or of the ion. Where there is none, or the level (+1/−1) lies over the conduction edge, it's a shallow donor as far as this search shows, and any such trap is at most metastable. Its starts had the ion at or beside its site, so that form and level are for an ion that has had no time to diffuse away. Parting into a neutral vacancy and a distant ion is often lower, and is estimated apart, where both were calculated. That adds the vacancy's formation energy to that of the added ion that is its cell's lowest in r²SCAN, with no interaction or barrier. Charge 0 wasn't searched, since all three traps of one electron that we tested gave it to the band in a larger cell. A formation energy has the Fermi level at the same method's conduction edge, counts F from ½F₂ and O from ½O₂ at rest, and has Kumagai and Oba's correction for a charge's images. A level (q/q′) is the Fermi level at which those charges' lowest forms tie. Unless they say otherwise, levels are counted from the same method's conduction edge in the perfect cell, with its atoms at rest, so a positive one is in the band. The valence edge is that cell's highest filled level, and a level under it means that the holes would rather be in the band. Two charges' forms may lie at different places, and what is calculated from both then includes the energy of that move. The edges are from a 2×2×2 mesh through Γ. Electrons that spread over more than a quarter of the atoms are the band's, and give no value. Atoms' charges and spins, lengths and harmonic wavenumbers are r²SCAN's, the last with all but the defect's own atoms held. A free energy adds the ideal gases, those atoms' modes and an O₂'s spin states, less the chosen O's three modes for each O of the film that those atoms include or replace, and no other change in the film's vibrations or edges. To see whether the glass itself had relaxed, each of r²SCAN's forms was undone and relaxed, which can miss a gain. A form one hop away wasn't, and may include one. It's the end of a hop that was recorded, and others may end lower. In, Ga and Zn count as bonded to O, F or N within 2.65, 2.35 and 2.5 Å, and to Cl within 0.35 more. Two anions are bonded within 2.1 Å, or 2.3 with Cl. A metal's count of O leaves out an added O₂. Its bond to O is broken or made if it passes that length by 0.15 Å on both sides. Coordinates are in Å from the middle of the defect's anions, or from the O that has most of a lone hole, as are a form's distances to the chosen site and to other forms. The film's change leaves out any atom that is added or taken out, with its bonds.", "film's_making": "The film is modelled by 8 cubic, periodic and stoichiometric cells of 180 atoms, with no surface and no hydrogen of their own. A learned potential cooled each from a melt, at 10 K/ps from 1,900 to 700 K, at no pressure. r²SCAN relaxed the cells to zero pressure, though a cube keeps a shear stress of about 1 GPa, and aged them: it put a vacancy (neutral, and +2) or a proton at each O, or a hydride beside each metal atom, relaxed, undid that and relaxed again, and kept any form that was over 0.04 eV lower with no O–O or metal–metal bond. A wider search can still find lower ones. A sputtered or ALD film isn't made so, and its structure may differ.", "known_errors": "At 30 sites of ten such defects in three compositions, r²SCAN's search was repeated with up to twice the starts and other random shakes. Of their 55 forms, 51 kept their energy within 0.05 eV. The other four differed by 0.3 to 0.5 eV (20 to 35% of r²SCAN's mean gap), two each way, so a search can miss a lower form. The two that fell were among the five traps beside F or Cl, so the level (+1/−1) may well be too high, there by 0.15 eV. In cells four times as large, relaxed again in r²SCAN at the lower cutoff and with no new search, 55 formation energies moved by 0.13 eV, and 39 levels by 0.12 (root mean squares; both about 9% of that gap). Those of charged added O, of two holes and of two trapped electrons moved by up to 0.5. At the same structures, 16 r²SCAN levels differed in VASP by 0.04 eV, and 47 formation energies by 0.08 (root mean squares; 3 and 6% of that gap). From each method's conduction edge, 27 two-electron levels of added O, and of N, F or Cl in an O's place, lay on average 0.60 eV higher in r²SCAN than in the RPA with G₀W₀'s edge, and 0.42 higher in HSE06 (20 and 14% of G₀W₀'s gap). DD-PBE0's and HISS's differed from the RPA's by 2 and 4% of it (root mean squares).", "lab_check": "No energy or level of this defect in an amorphous film was compared with a measurement, so those and their trends with composition are unchecked. In crystals, the enthalpies of making ZnF₂ and GaF₃ from their metals' oxides and F₂, with O₂ given off, were compared with measured ones, at 298 K and with r²SCAN's harmonic modes. HSE06's were 2.5% off (0.05 eV for each F; a root mean square), within our bar of 0.2 eV, r²SCAN's and DD-PBE0's 3%, and HISS's 6%. In crystalline In₂O₃ and ZnO, r²SCAN's search found no form that traps further electrons. That agrees with measured films of In₂O₃ and (Mg,Zn)O, in which F is a shallow donor, though most of their F gives no carrier. HSE06's gap of amorphous InGaZnO₄ is 21% under measured ones, and DD-PBE0's and HISS's are 8 to 9% over.", "cell": {"atoms": "Ga72 O108", "side_Å": 12.74, "film's_density_g/cm³": 5.26}, "site": "cell 3, site 144 (Ga3), an O that was chosen at random, apart from its cell's others", "that_O_in_the_perfect_film": {"its_metals_(and_how_many_O_each_has)": "Ga at 1.86 Å (5 O), Ga at 1.89 Å (5 O), Ga at 1.96 Å (5 O)", "Bader_charge_e": -1.32, "electron's_potential_energy_over_the_mean_at_O_eV": -0.2, "atoms_within_3.5_Å_of_it_xyz": "O 0.00 0.00 0.00; Ga -0.80 0.76 1.50; Ga 0.64 0.07 -1.78; Ga 1.32 -1.17 0.86; O 2.09 -1.29 -0.91; O 0.15 -0.78 2.55; O -0.92 0.89 -2.61; O 2.44 0.05 1.75; O -0.92 2.74 0.96; O 2.23 1.07 -1.90; O -2.60 0.47 1.91; O 0.79 -2.96 1.13; O -3.18 -0.46 -0.75; O -1.50 -2.86 -0.71; O 0.14 1.64 2.90; Ga -2.63 0.72 -1.94; O 2.14 2.46 0.81; O 0.73 -1.34 -3.06"}, "cell's_gap_eV": {"r²SCAN": 2.41, "HSE06": 3.58, "DD-PBE0": 4.88, "HISS": 4.64, "HSE06, relaxed": 3.61}, "calculated_static_permittivity_in_the_correction": 11.1, "charges": [{"charge": "+1", "starting_structures": "24", "it_is": "a fluoride ion", "its_anions": [{"atom": "F", "its_metals_(and_how_many_O_each_has)": "Ga at 1.93 Å (4 O), Ga at 1.97 Å (4 O)", "Bader_charge_e": -0.8}], "from_the_chosen_site_Å": 0.45, "film's_change": {"furthest_move": "Ga by 0.40 Å", "bonds_broken": "1 Ga–O", "bonds_made": "1 Ga–O"}, "atoms_within_3.5_Å_xyz": "F 0.00 0.00 0.00; Ga -0.59 0.37 1.80; Ga 0.90 -0.29 -1.73; O -0.69 0.49 -2.49; O 2.07 -1.58 -0.68; O 0.34 -1.18 2.44; O -0.63 2.37 1.21; Ga 1.79 -1.71 1.21; Ga -2.38 0.36 -1.76; O -2.91 -0.78 -0.52; O 2.46 0.72 -1.72; O -2.39 0.09 2.11; Ga -0.85 3.10 -0.57; O -2.60 1.90 -0.64; O 2.67 -0.21 1.92; O 0.85 2.93 -1.41; O 2.42 2.15 0.99; O 0.36 1.25 3.15; O -1.29 -3.20 -0.50", "its_own_atoms'_wavenumbers_cm⁻¹": [443, 222, 168], "formation_energy_eV": {"r²SCAN": 0.09, "HSE06": 0.37, "DD-PBE0": 0.89, "HISS": 0.81, "HSE06, relaxed": 0.4}, "of_which_the_images'_correction_in_r²SCAN_eV": 0.12, "to_add_for_a_free_energy_eV": {"against": "1 bar of F₂ and 0.2 bar of O₂", "100 °C": -0.08, "250 °C": -0.11, "400 °C": -0.14}}, {"charge": "−1", "starting_structures": "44, of which 15 shared their charge with a band, or had no bond to hold it", "it_is": "a fluoride ion, with two electrons trapped near it", "its_anions": [{"atom": "F", "its_metals_(and_how_many_O_each_has)": "Ga at 1.90 Å (3 O), Ga at 2.01 Å (4 O)", "Bader_charge_e": -0.81}], "trapped_electrons": {"of_the_highest_filled_level": "Ga with 3 O has 22% (and gains 0.61 e), Ga with 3 O has 20% (and gains 0.57 e)", "closest_of_those_metals": "Ga–Ga at 2.55 Å, against 3.89 in the perfect film"}, "from_the_chosen_site_Å": 0.61, "film's_change": {"furthest_move": "Ga by 1.22 Å", "move_over_0.5_Å": "5 Ga and 6 O", "bonds_broken": "8 Ga–O", "bonds_made": "5 Ga–O"}, "atoms_within_3.5_Å_xyz": "F 0.00 0.00 0.00; Ga 0.42 0.42 -1.81; Ga 1.29 -1.03 1.14; O 2.07 -1.14 -0.58; Ga -1.50 0.78 1.92; Ga -2.40 0.87 -0.47; O -1.31 1.06 -2.07; O 1.93 0.42 2.06; O 1.97 1.36 -1.60; O -0.38 -0.49 2.87; O 0.41 -2.65 1.38; O 0.46 -1.14 -2.79; O -2.03 -2.41 -0.24; Ga 1.61 -2.41 -1.91", "its_own_atoms'_wavenumbers_cm⁻¹": [401, 387, 119], "trapped_electrons'_Kohn–Sham_level_from_the_conduction_edge_eV": {"r²SCAN": -1.67, "HSE06": -2.45, "DD-PBE0": -3.6, "HISS": -3.15, "HSE06, relaxed": -2.45}, "formation_energy_eV": {"r²SCAN": 0.7, "HSE06": 0.52, "DD-PBE0": 0.06, "HISS": 0.32, "HSE06, relaxed": 0.5}, "of_which_the_images'_correction_in_r²SCAN_eV": 0.08, "to_add_for_a_free_energy_eV": {"against": "1 bar of F₂ and 0.2 bar of O₂"}}], "between_the_charges'_forms_in_r²SCAN_Å": {"+1 and −1": 0.9}, "levels_from_the_conduction_edge_eV": {"(+1/−1)": {"r²SCAN": 0.3, "HSE06": 0.08, "DD-PBE0": -0.42, "HISS": -0.24, "HSE06, relaxed": 0.05}}, "stablest_of_these_charges_at_the_conduction_edge,_before_any_hop": {"r²SCAN": "+1", "HSE06": "+1", "DD-PBE0": "−1", "HISS": "−1", "HSE06, relaxed": "+1"}, "those_methods_agree_on_it": false, "formation_energy_of_this_site's_bare_vacancy,_before_any_settling_elsewhere,_by_charge_eV": {"+2": {"r²SCAN": 5.11, "HSE06": 5.44, "DD-PBE0": 6.59, "HISS": 6.53}, "0": {"r²SCAN": 4.42, "HSE06": 4.23, "DD-PBE0": 4.29, "HISS": 4.42, "HSE06, relaxed": 4.23}}, "energy_of_filling_it_from_½F₂,_with_electrons_at_the_conduction_edge_eV": {"from charge 0 to +1": {"r²SCAN": -4.33, "HSE06": -3.86, "DD-PBE0": -3.4, "HISS": -3.61, "HSE06, relaxed": -3.83}, "from charge +2 to +1": {"r²SCAN": -5.03, "HSE06": -5.07, "DD-PBE0": -5.69, "HISS": -5.73}}, "if_it_parts_into_that_vacancy_and_a_distant_ion": {"added_ions_compared_in_this_cell": 2, "formation_energy_of_the_lowest_at_−1_eV": {"r²SCAN": -3.77, "HSE06": -3.73, "DD-PBE0": -4.33, "HISS": -4.32, "HSE06, relaxed": -3.75}, "its_sum_with_the_neutral_vacancy's_eV": {"r²SCAN": 0.64, "HSE06": 0.5, "DD-PBE0": -0.03, "HISS": 0.1, "HSE06, relaxed": 0.48}, "that_sum_over_the_searched_form_at_−1_eV": {"r²SCAN": -0.05, "HSE06": -0.03, "DD-PBE0": -0.09, "HISS": -0.22, "HSE06, relaxed": -0.02}, "level_(+1/−1)_with_that_sum,_from_the_conduction_edge_eV": {"r²SCAN": 0.28, "HSE06": 0.06, "DD-PBE0": -0.46, "HISS": -0.35, "HSE06, relaxed": 0.04}}, "notes": ["At charge −1, the film doesn't go back once the defect is undone, but in r²SCAN stays 0.36 eV over where it began.", "In r²SCAN, HSE06 and relaxed HSE06 it's a shallow donor here, unless the ion can leave its site behind, and this form at −1 is at most metastable."], "note_on_the_runs": "A run of rough relaxations has up to four, with the time of all and the steps of the longest.", "run_times": ["rough r²SCAN relaxations of a search, in our DFT code, 29 runs (180 atoms): 86 to 2,788 s each on 4 vCPUs (AMD EPYC, Intel Xeon).", "relaxations with a learned potential, and not DFT (180 atoms): 6 s on one shared H100.", "r²SCAN relaxation and single point, in our DFT code, 4 runs (180 atoms): 185 to 239 s each on 8 vCPUs (AMD EPYC).", "single points in HSE06, DD-PBE0, HISS, with the search for lower states, in our DFT code, 2 runs (180 atoms): 59 to 71 s each on one H100.", "HSE06 relaxation and single point, in our DFT code, 2 runs (180 atoms): 36 s each on one H100.", "r²SCAN force constants by finite differences, in our DFT code, 3 runs (180 atoms): 233 to 400 s each on 8 vCPUs (AMD EPYC, Intel Xeon).", "the molecule F₂ in each method, with its modes, in our DFT code (2 atoms): 117 s on 8 vCPUs (AMD EPYC).", "the molecule O₂ in each method, in our DFT code (2 atoms): 46 s on one H200.", "rough r²SCAN relaxations of a search, in our DFT code (180 atoms): 42 s on 8 vCPUs (AMD EPYC).", "single points in HSE06, DD-PBE0, HISS, with the search for lower states, in our DFT code (180 atoms): 44 s on one H200.", "HSE06 relaxation and single point, in our DFT code (180 atoms): 22 s on one H200.", "single points in r²SCAN, HSE06, DD-PBE0, HISS, with the search for lower states, in our DFT code (180 atoms): 117 s on one H200.", "single points in HSE06, with the search for lower states, in our DFT code (180 atoms): 40 s on one H200."]}